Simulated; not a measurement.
{"formula": "Sc7GeS5", "space_group": "Cmcm", "property": "electric field gradients and quadrupole couplings", "method": {"name": "r²SCAN", "program": "dft", "known_error": "In our tests on 74 crystals, 83 quadrupole couplings of various elements lay typically 10% from the measured ones, and within 25% four times in five, though small ones can be far off."}, "notes": ["The gradients are for atoms at rest. Vzz is the tensor's principal value of largest size. A coupling is the size of eQVzz/h, for the isotope's tabulated quadrupole moment Q (Stone, IAEA, INDC(NDS)-0833, 2021). A site's number counts its element's sites in the structure's order."], "caution": "Some of these results are doubtful; see the notes after them.", "structure": {"cell": {"a": 3.707, "b": 12.062, "c": 21.574}, "sites": [["Sc", "4c", 0, 0.4677, 0.25], ["Sc", "8f", 0, 0.094, 0.6148], ["Sc", "8f", 0, 0.1837, 0.1783], ["Sc", "8f", 0, 0.3606, 0.537], ["Ge", "4c", 0, 0.8047, 0.25], ["S", "4a", 0, 0, 0], ["S", "8f", 0, 0.2749, 0.0726], ["S", "8f", 0, 0.4526, 0.6429]], "relaxed_in": "r²SCAN", "starting_structure": "a calculated one from the Alexandria database"}, "values": {"sites": {"Sc1": {"Vzz_1e21_V_per_m2": -0.95, "asymmetry": 0.34, "Vzz_axis": "along a", "isotope": "45Sc", "quadrupole_coupling_size_MHz": 5.06, "highest_NQR_line_MHz": 1.07}, "Sc2": {"Vzz_1e21_V_per_m2": 1.18, "asymmetry": 0.0, "Vzz_axis": "towards a neighbouring S", "isotope": "45Sc", "quadrupole_coupling_size_MHz": 6.25, "highest_NQR_line_MHz": 1.34}, "Sc3": {"Vzz_1e21_V_per_m2": -1.11, "asymmetry": 0.06, "Vzz_axis": "at 40° to its shortest bond (to S)", "isotope": "45Sc", "quadrupole_coupling_size_MHz": 5.9, "highest_NQR_line_MHz": 1.26}, "Sc4": {"Vzz_1e21_V_per_m2": -1.07, "asymmetry": 0.01, "Vzz_axis": "towards a neighbouring S", "isotope": "45Sc", "quadrupole_coupling_size_MHz": 5.67, "highest_NQR_line_MHz": 1.22}, "Ge": {"Vzz_1e21_V_per_m2": 6.39, "asymmetry": 0.92, "isotope": "73Ge", "quadrupole_coupling_size_MHz": 30.3, "highest_NQR_line_MHz": 4.69}, "S1": {"Vzz_1e21_V_per_m2": 0.57, "asymmetry": 0.7, "isotope": "33S", "quadrupole_coupling_size_MHz": 0.954, "highest_NQR_line_MHz": 0.514}, "S2": {"Vzz_1e21_V_per_m2": -0.83, "asymmetry": 0.26, "isotope": "33S", "quadrupole_coupling_size_MHz": 1.4, "highest_NQR_line_MHz": 0.706}, "S3": {"Vzz_1e21_V_per_m2": -1.26, "asymmetry": 0.21, "isotope": "33S", "quadrupole_coupling_size_MHz": 2.11, "highest_NQR_line_MHz": 1.06}}}, "ground_state": {"method": "r²SCAN", "program": "dft", "energy_above_hull_meV_per_atom": 15, "magnetic_order": "none"}, "notes_on_the_results": {"notes": ["At Sc4, a coarser mesh of k-points changes the gradient by 6%.", "At Ge, S1, S2 and S3, a coarser mesh of k-points may change the gradient by up to a quarter, or by 0.04 × 10²¹ V/m² where it is small.", "Where the asymmetry is near 1, Vzz's sign and axis say little."]}, "run_times": {"this_property": ["r²SCAN single point with electric field gradients, 2 runs (26 atoms): 29 s (160 k-points) and 42 s (300 k-points) on 16 vCPUs (AMD EPYC)."]}}